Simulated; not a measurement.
{"material": "amorphous Hf₇₆Sr₂₄ oxynitride with 16% N", "family": "amorphous high-κ oxides", "design": {"base": "Hf", "second": "Sr", "second_percent": 24, "third": null, "third_percent": 0, "fourth": null, "fourth_percent": 0, "nitrogen": 16}, "nominal_atomic_percent": {"Hf": 28.9, "N": 9.92, "O": 52.06, "Sr": 9.13}, "method": "The learned potential PET-MAD-S 1.6 cooled 6 melts of about 100 atoms (starting temperature 4400 to 4500 K) at 97 to 99 K/ps, with its pressure corrected to DFT's, to 45% of their starting temperature, and then to 300 K in a few ps. r²SCAN+rVV10 then relaxed each glass's atoms and volume at 0 K. Springs kept the hot anions from pairing. So fast a quench leaves more disorder than a real glass has, and the composition may really crystallise or unmix. VASP then calculated the cells in r²SCAN+rVV10 at one k-point, without spin. A cell counts as relaxed if no force is over 0.15 eV/Å. A learned potential proposes how the ions follow a strain or a field, and directions in which it slides are pinned. That can leave one cell's modulus a fifth too high. The moduli are Voigt's averages, an upper bound. Neighbours are counted within 1.32 times the cation's usual distance to its three nearest anions, and their means are over the cations. The mean bond length averages each kind of bond's median. The formation energy is from the elements' crystals and molecules, whose runs had their own cutoff and k-meshes, with no correction. The electrons' responses are plain r²SCAN's. The spectrum is of independent electrons on a finer mesh, with the empty bands raised by HSE06's shift. Tauc's line is fitted where α is 30,000 to 200,000 per cm, and no gap is given where it ends well below the cells' lowest transitions. The index is at 633 nm, from ε∞ in a finite field, with that spectrum's dispersion.", "check_against_measurements": {"summary": "Against measurements on dense films and bulk glasses of oxides and oxynitrides, this method's mean error, and its root-mean-square error in a change, were: density 1% low and 5% (45 cases); Young's modulus 18% low and 21% (29 cases); index 1% high and 3% (34 cases); dielectric constant κ 3% low and 37% (76 cases); Tauc gap 13% low and 23% (31 cases, and 1 with no value). Over amorphous materials of all sorts, they were 1% high and 2% for 50 bond lengths, and 1% high and 13% for 53 coordination numbers. No formation energy or thermal conductivity was compared.", "properties": {"density": {"bar": "met", "least_change_taken_as_resolved": "12%"}, "Young's modulus": {"bar": "missed, with an error in a change of 21% (23% among films), against a bar of 11% and 64% for predicting no change", "least_change_taken_as_resolved": "26%"}, "refractive index": {"bar": "missed, with an error in a change of 4.1% among films, against a bar of 3.5% and 19% for predicting no change", "least_change_taken_as_resolved": "7%"}, "dielectric constant κ": {"bar": "missed, with an error in a change of 37% (45% among films), against a bar of 15% and 90% for predicting no change", "least_change_taken_as_resolved": "57%"}, "Tauc gap": {"bar": "missed, with an error in a change of 23%, against a bar of 9% and 39% for predicting no change", "least_change_taken_as_resolved": "26%"}, "mean bond length": {"bar": "missed, with an error in a change of 2.7% among films, against a bar of 2% and 22% for predicting no change", "least_change_taken_as_resolved": "4%"}, "mean coordination number": {"bar": "missed, with an error in a change of 13% (15% among films), against a bar of 10% and 69% for predicting no change", "least_change_taken_as_resolved": "17%"}}}, "density_g_per_cm3": {"mean": 8.273, "standard_error": 0.105, "cells": 6}, "youngs_modulus_gpa": {"mean": 117.265, "standard_error": 8.19, "cells": 6}, "refractive_index": {"mean": 2.115, "standard_error": 0.013, "cells": 4}, "static_dielectric_constant": {"mean": 18.667, "standard_error": 0.55, "cells": 4}, "tauc_gap_ev": {"mean": 4.064, "standard_error": 0.014, "cells": 4}, "mean_coordination": {"mean": 6.153, "standard_error": 0.071, "cells": 6}, "mean_bond_length_angstrom": {"mean": 2.239, "standard_error": 0.014, "cells": 6}, "formation_energy_ev_per_atom": {"mean": -3.302, "standard_error": 0.008, "cells": 6}, "reuss_lower_bound_on_youngs_modulus_gpa": 101.797, "neighbours": {"Hf": {"N": {"number": 1.149, "median_distance_angstrom": 2.114}, "O": {"number": 4.73, "median_distance_angstrom": 2.105}}, "N": {"Hf": {"number": 3.333, "median_distance_angstrom": 2.114}, "Sr": {"number": 0.633, "median_distance_angstrom": 2.65}}, "O": {"Hf": {"number": 2.629, "median_distance_angstrom": 2.105}, "Sr": {"number": 1.112, "median_distance_angstrom": 2.586}}, "Sr": {"N": {"number": 0.691, "median_distance_angstrom": 2.65}, "O": {"number": 6.327, "median_distance_angstrom": 2.586}}}, "spectrum": {"note": "Near and below the gap it includes the defect states that so fast a quench leaves.", "photon_energy_ev": [3.1, 3.6, 4.1, 4.6, 5.1, 5.6, 6.1, 6.6, 7.1], "epsilon_2": [0.0, 0.0, 0.011, 0.309, 0.935, 1.782, 2.783, 3.579, 4.401]}, "notes_on_the_results": {"remarks": ["HSE06's highest filled and lowest empty levels at Γ, which may be a defect's, lie 4.11, 4.31, 4.23, 4.05 eV apart in the cells. It puts the six levels on each side of the gap 0.89 eV further apart, on average, than r²SCAN does.", "Tauc's line is fitted to the cells' mean r²SCAN spectrum of independent electrons, raised by that much, where α is 30,000 to 200,000 cm⁻¹. α first reaches 10,000 cm⁻¹ at 4.40 eV and 100,000 cm⁻¹ at 5.15 eV.", "The cells' own indices are 2.081, 2.131, 2.109, 2.138, and those cells' mean density is 8.367 g/cm³."]}, "run_times": ["melt and quench on the learned potential PET-MAD-S 1.6 (with VASP's single points, to correct its pressure), 6 runs (100 to 102 atoms): 6,503 to 7,835 s each on 4 vCPUs (AMD EPYC).", "r²SCAN+rVV10 relaxation in VASP, 6 runs (100 to 102 atoms): 421 to 4,769 s each on 16 vCPUs (AMD EPYC).", "r²SCAN response to a field in VASP, 4 runs (100 atoms): 1,200 to 2,037 s each on 16 vCPUs (AMD EPYC, Intel Xeon).", "r²SCAN+rVV10 force constants in VASP, 4 runs (100 atoms): 625 to 985 s each on 16 vCPUs (AMD EPYC, Intel Xeon).", "r²SCAN+rVV10 elastic constants in VASP, 6 runs (100 to 102 atoms): 1,137 to 3,407 s each on 16 vCPUs (AMD EPYC, Intel Xeon).", "HSE06 levels in VASP, 4 runs (100 atoms): 271 to 438 s each on 16 vCPUs (AMD EPYC).", "r²SCAN optical spectrum in VASP, 4 runs (100 atoms): 853 to 1,077 s each on 16 vCPUs (AMD EPYC)."]}